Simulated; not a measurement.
{"formula": "CaFeCoAs2", "space_group": "I-4m2", "property": "altermagnetism and spin splitting", "method": {"name": "r²SCAN", "program": "dft", "known_error": "Its classing of a given order agreed with a second analysis for all 137 antiferromagnets in our tests, so it is as sure as the calculated order and structure."}, "notes": ["The remaining notes are on the crystal's structure and ground state.", "r²SCAN puts the magnetic metals Cr, Fe and Co too low in energy beside many of their compounds, so one that has been made can seem unstable, most of all where that element is among its competing phases.", "r²SCAN can give a metal moments that are too large, or that the real one lacks, and can choose the wrong order."], "structure": {"cell": {"a": 3.948, "c": 11.302}, "sites": [["Ca", "2a", 0, 0, 0], ["Fe", "2c", 0, 0.5, 0.25], ["Co", "2d", 0, 0.5, 0.75], ["As", "4e", 0, 0, 0.3643]], "relaxed_in": "r²SCAN", "starting_structure": "a calculated one from the Alexandria database"}, "values": {"is_altermagnet": false, "largest_spin_moment_within_a_sphere_μB": 2.48}, "ground_state": {"method": "r²SCAN", "program": "dft", "energy_above_hull_meV_per_atom": 98, "magnetic_order": "antiferromagnetic"}, "notes_on_the_results": {"notes": ["In the calculated order, spins are opposed in half of the Co–Fe pairs at 2.79 Å and in all of the Co–Co pairs at 3.95 Å. The real crystal's pattern can be another.", "It isn't an altermagnet, since a translation takes one spin's atoms to the other's, which makes the two spins' bands the same at every k-point. None of the orders that were searched is one."]}}